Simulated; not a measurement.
{"formula": "In2Te2S", "space_group": "I4_1md", "property": "Seebeck coefficient against doping and temperature", "of": {"carriers": "electrons"}, "method": {"name": "Boltzmann equation at a constant relaxation time, on r²SCAN's bands with spin–orbit coupling and without rVV10", "program": "The DFT code and BoltzTraP2 26.3.1", "known_error": "In our only tests with gaps over 1 eV in r²SCAN, on three oxides and TiCoSb, whose gaps reach 2.2 eV, it fell short of all 14 measured coefficients, typically by a third."}, "notes": ["BoltzTraP2 interpolated the bands from 242 k-points that symmetry leaves distinct, and misses further points near the edges by about 1 meV.", "Each mass is that of one parabolic band with as many electrons and the same conductivity or Seebeck coefficient.", "The values without an axis are for grains of all orientations side by side.", "While one sign of carrier conducts, the coefficient depends on how the relaxation time changes with energy, and not on its length. The second set of values has scattering in proportion to the density of states, which in doped crystals missed measurements by more, nearly always falling short, and sometimes had the wrong sign.", "The highest power factor is sought among the dopings of 10¹⁷ to 10²¹ per cm³ that give the coefficient the carriers' own sign, and leave the Fermi level within 0.5 eV of the gap.", "Doping only moves the Fermi level in the static crystal's bands, which is crude at 10²¹ per cm³. Phonon drag and polarons are left out, and whether the crystal can be so doped or so heated isn't calculated.", "The remaining notes are on the crystal's structure and ground state.", "The gap in r²SCAN+rVV10 is typically 20 to 30% too narrow, by our tests."], "caution": "Some of these results are doubtful; see the notes after them.", "structure": {"cell": {"a": 7.837, "c": 12.942}, "sites": [["In", "8b", 0, 0.2445, 0], ["Te", "8b", 0, 0.2363, 0.2163], ["S", "4a", 0, 0, 0.6443]], "relaxed_in": "r²SCAN+rVV10", "starting_structure": "a calculated one from the Alexandria database"}, "values": {"net_doping_per_cm3": [1e+18, 1e+19, 1e+20, 1e+21], "seebeck_coefficient_microvolt_per_K": {"300 K": [-431, -266, -160, -55], "600 K": [-627, -432, -252, -95], "900 K": [-693, -496, -302, -123]}, "seebeck_coefficient_with_scattering_by_density_of_states_microvolt_per_K": {"300 K": [-290, -108, 8, -33], "600 K": [-450, -255, -86, -43], "900 K": [-545, -348, -164, -60]}, "seebeck_coefficient_by_axis_microvolt_per_K": {"a": {"300 K": [-432, -266, -163, -61], "600 K": [-633, -437, -258, -101], "900 K": [-699, -502, -308, -127]}, "c": {"300 K": [-428, -265, -155, -38], "600 K": [-613, -418, -237, -78], "900 K": [-678, -480, -287, -110]}}, "conductivity_over_relaxation_time_1e18_per_ohm_m_s": {"300 K": [0.07, 0.64, 4.7, 28], "600 K": [0.04, 0.39, 3.6, 25], "900 K": [0.03, 0.3, 2.9, 23]}, "conductivity_over_relaxation_time_by_axis_1e18_per_ohm_m_s": {"a": {"300 K": [0.072, 0.66, 4.9, 31], "600 K": [0.042, 0.41, 3.8, 28], "900 K": [0.033, 0.32, 3.1, 25]}, "c": {"300 K": [0.066, 0.6, 4.5, 22], "600 K": [0.036, 0.35, 3.1, 19], "900 K": [0.025, 0.25, 2.3, 17]}}, "undoped_seebeck_coefficient_microvolt_per_K": {"900 K": 213}, "undoped_seebeck_coefficient_with_scattering_by_density_of_states_microvolt_per_K": {"900 K": -9}, "undoped_seebeck_coefficient_by_axis_microvolt_per_K": {"a": {"900 K": 356}, "c": {"900 K": -762}}, "undoped_conductivity_over_relaxation_time_1e18_per_ohm_m_s": {"900 K": 0.0012}, "undoped_conductivity_over_relaxation_time_by_axis_1e18_per_ohm_m_s": {"a": {"900 K": 0.0016}, "c": {"900 K": 0.00046}}, "undoped_carriers_of_each_sign_per_cm3": {"900 K": 1.6e+16}, "fermi_level_above_the_conduction_band_bottom_eV": {"300 K": [-0.05, 0.02, 0.1, 0.22], "600 K": [-0.21, -0.09, 0.04, 0.21], "900 K": [-0.4, -0.22, -0.04, 0.19]}, "conductivity_mass_in_electron_masses": {"300 K": [0.4, 0.44, 0.59, 1.0], "600 K": [0.71, 0.72, 0.79, 1.1], "900 K": [0.94, 0.94, 0.98, 1.3]}, "seebeck_mass_in_electron_masses": {"300 K": [0.61, 0.77, 1.5, 1.9], "600 K": [1.4, 1.4, 1.6, 1.7], "900 K": [1.6, 1.6, 1.6, 1.5]}, "highest_power_factor_over_relaxation_time_1e10_W_per_m_K2_s": {"300 K": 14, "600 K": 30, "900 K": 39}, "doping_at_that_power_factor_per_cm3": {"300 K": 3e+20, "600 K": 4e+20, "900 K": 5e+20}, "seebeck_coefficient_at_that_power_factor_microvolt_per_K": {"300 K": -116, "600 K": -161, "900 K": -175}, "gap_of_these_bands_eV": 1.44}, "ground_state": {"method": "r²SCAN+rVV10", "program": "dft", "energy_above_hull_meV_per_atom": 126, "magnetic_order": "none"}, "notes_on_the_results": {"notes": ["The bands have a gap of 1.44 eV, against a gap of 1.53 eV without spin–orbit coupling.", "Within 0.3 eV of their bottom, the conduction bands have minima at Γ (one valley), at the zone-boundary point k = (0.5, 0, 0.5) (4 valleys, 0.08 eV higher), at Γ (one valley, 0.19 eV higher) and at Γ (one valley, 0.28 eV higher). Here k is in the reciprocal axes of the conventional cell. Valleys with a barrier of under 15 meV between them count as one.", "The undoped values hang on the gap, and the coefficient above all on the assumption that electrons and holes have the same relaxation time. At 900 K the two sets disagree even in its sign, so the bands alone don't settle it. At 900 K they hold only for a perfect crystal, since a real one's defects can outnumber so few carriers. At 300 and 600 K the gap is too wide for the sums to give them.", "The remaining notes are on the crystal's structure and ground state.", "Another structure of this formula, one from Alexandria in space group C2/m, lies 61 meV per atom below the crystal."]}, "run_times": {"this_property": ["r²SCAN single point, 2 runs (10 atoms): 10 s (3×3×3 k-mesh) and 19 s (5×5×5 k-mesh) on 4 vCPUs (AMD EPYC).", "r²SCAN single point with band energies, 2 runs (10 atoms, 3×3×3 k-mesh): 11 s (bands at 3 k-points) and 18 s (bands at 21 k-points) on 4 vCPUs (AMD EPYC).", "r²SCAN+SOC single point with band energies, 3 runs (10 atoms, 3×3×3 k-mesh): from 26 s (bands at 18 k-points) to 2.0 min (bands at 174 k-points) on 16 vCPUs (Intel Xeon), summing to 3.6 min.", "r²SCAN+SOC single point with band energies (10 atoms, 3×3×3 k-mesh, bands at 3 k-points): 13 s on 4 vCPUs (AMD EPYC).", "BoltzTraP2, band interpolation and Boltzmann transport (10 atoms, 16 bands, 242 irreducible k-points): 11 s on 4 vCPUs (AMD EPYC).", "BoltzTraP2, band interpolation and search for valleys (10 atoms, 16 bands, 242 irreducible k-points): 10 s on 4 vCPUs (Intel Xeon).", "Together these used 64 vCPU-minutes."]}}